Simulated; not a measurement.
{"formula": "La2Pd3Al5", "space_group": "Ibam", "property": "optical response and colour of a metal", "method": {"name": "r²SCAN", "program": "dft", "known_error": "In our tests on 21 metals, its reflectance near 633 nm missed the measured one by 4 percentage points in the median, but by 19 to 28 in copper, TiN and AuAl₂, and in an earlier test by 38 in VN."}, "notes": ["The spectrum is that of independent particles, without local fields or spin–orbit coupling. The free electrons' damping isn't calculated, but taken as 0.1 eV. The transitions between bands are smeared by 0.1 eV, and their lifetimes, which would smooth peaks and dips, are left out.", "A reflectance is a flat surface's at normal incidence, and the colour is that of its mirror reflection in daylight. They and ε are means over polarisations. The film is free-standing and has that mean ε, and the sunlight is AM1.5G. The sphere is far smaller than the wavelength, and a value for a range is a mean over photon energy.", "r²SCAN misplaces the f levels of La, so the transitions from or to them are unreliable.", "The lowest plasmon is taken as the first energy at which ε₁ rises through zero with an ε₂ under 2, or under 5 if that zero is sharp. The strongest peak of energy loss can lie far higher. Over 8 eV ε₁ often grazes zero, so the plasmon can be many eV wide, and another zero could have counted. Its energy hasn't been tested against measurement."], "values": {"unscreened_plasma_energy_of_free_electrons_eV": 2.56, "least_unscreened_plasma_energy_over_polarisations_eV": 2.07, "polarisation_of_plasmon_and_onset": "along c", "lowest_plasmon_eV": 13.23, "interband_onset_eV": null, "reflectance_percent": {"450 nm": 50, "550 nm": 48, "633 nm": 52, "650 nm": 53}, "permittivity_at_633_nm": {"ε1": -2.3, "ε2": 14}, "interband_ε2": {"0.5 eV": 83, "0.75 eV": 61, "1 eV": 41, "1.25 eV": 26, "1.5 eV": 21, "2 eV": 14, "3 eV": 10, "5 eV": 8.1}, "plasmonic_quality_−ε1/ε2_at_633_nm": 0.16, "colour_CIELAB": {"L*": 75, "a*": 3, "b*": 0, "C*": 3}, "sunlight_absorbed_by_an_opaque_piece_percent": 42, "daylight_through_a_10_nm_film_percent": 31, "width_of_hyperbolic_range_eV": 0.0, "absorption_of_a_small_sphere_in_water_um2_per_um3": {"400 to 700 nm": 19, "700 to 1350 nm": 5.9}, "mean_interband_ε2_from_800_to_2500_nm": 43}, "structure": {"cell": {"a": 10.611, "b": 12.785, "c": 5.853}, "sites": [["La", "8j", 0.224, 0.3617, 0], ["Pd", "4a", 0, 0, 0.25], ["Pd", "8j", 0.1038, 0.6385, 0], ["Al", "4b", 0.5, 0, 0.25], ["Al", "8g", 0, 0.2168, 0.25], ["Al", "8j", 0.1571, 0.0965, 0]], "relaxed_in": "r²SCAN", "starting_structure": "a calculated one from the Alexandria database"}, "ground_state": {"method": "r²SCAN", "program": "dft", "energy_above_hull_meV_per_atom": 21, "magnetic_order": "none"}, "notes_on_the_results": {"notes": ["The free electrons' plasma energy is 2.56 eV (2.1 along a, 2.3 along b and 3.2 along c). The plasmon is given for light polarised along c, where the crystal conducts best. That polarisation's ε₁ first rises through zero at 3.87 eV, but with an ε₂ of 8.2 that is too damped to count as a plasmon. The lowest zero that is sharp, or has little loss, is the plasmon at 13.23 eV.", "For light polarised along c, the ε₂ of the transitions between bands is already over 1 at 0.3 eV, the lowest energy that is looked at, so no onset is given. A clear window, in which it stays under 1 just above the plasmon, is looked for only where the plasmon lies under 5 eV.", "At 633 nm, by axis, ε is −2.3 + 17i along a, 1.5 + 12i along b and −6.0 + 14i along c. Depending on the polarisation, it reflects 54% along a, 44% along b and 58% along c, a contrast of 14 points.", "The absorption of a small sphere of it in water has no strong, clear peak between 0.5 and 5 eV, but rises to 64 μm² per μm³ by 5 eV. The sphere's plasmon needs ε₁ near −3.5 and a small ε₂.", "From 2.97 eV to 4.05 eV, ε₁ is negative for one polarisation and positive for another, and that is the widest of several such stretches. But to count as hyperbolic it has to be larger in size than ε₂ in both, and no such range is 0.05 eV wide. Within that stretch it comes nearest at 3.32 eV, where ε is 0.02 + 10i along a, 1.6 + 9.6i along b and −1.5 + 8.8i along c."]}, "run_times": {"this_property": ["r²SCAN single point with independent-particle optics (20 atoms, 160 k-points, 80-point k-mesh for the optics, 284 bands, k·p interpolation between the k-points): 72 s on 16 vCPUs (AMD EPYC)."]}}